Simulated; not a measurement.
{"formula": "LaRh3B2", "space_group": "P6/mmm", "property": "optical response and colour of a metal", "method": {"name": "r²SCAN", "program": "dft", "known_error": "In our tests on 21 metals, its reflectance near 633 nm missed the measured one by 4 percentage points in the median, but by 19 to 28 in copper, TiN and AuAl₂, and in an earlier test by 38 in VN."}, "notes": ["The spectrum is that of independent particles, without local fields or spin–orbit coupling. The free electrons' damping isn't calculated, but taken as 0.1 eV. The transitions between bands are smeared by 0.1 eV, and their lifetimes, which would smooth peaks and dips, are left out.", "A reflectance is a flat surface's at normal incidence, and the colour is that of its mirror reflection in daylight. They and ε are means over polarisations. The film is free-standing and has that mean ε, and the sunlight is AM1.5G. The sphere is far smaller than the wavelength, and a value for a range is a mean over photon energy. The dip is the lowest clear local minimum from 390 to 750 nm, and its place is only rough.", "r²SCAN misplaces the f levels of La, so the transitions from or to them are unreliable.", "The lowest plasmon is taken as the first energy at which ε₁ rises through zero with an ε₂ under 2, or under 5 if that zero is sharp. The strongest peak of energy loss can lie far higher. Over 8 eV ε₁ often grazes zero, so the plasmon can be many eV wide, and another zero could have counted. Its energy hasn't been tested against measurement."], "values": {"unscreened_plasma_energy_of_free_electrons_eV": 5.07, "least_unscreened_plasma_energy_over_polarisations_eV": 3.36, "polarisation_of_plasmon_and_onset": "along c", "lowest_plasmon_eV": 12.25, "interband_onset_eV": null, "reflectance_percent": {"450 nm": 44, "550 nm": 48, "633 nm": 55, "650 nm": 56}, "permittivity_at_633_nm": {"ε1": -2.0, "ε2": 17}, "dip_in_reflectance": {"wavelength_nm": 480, "reflectance_percent": 42}, "interband_ε2": {"0.5 eV": 23, "0.75 eV": 23, "1 eV": 21, "1.25 eV": 26, "1.5 eV": 26, "2 eV": 16, "3 eV": 15, "5 eV": 9.0}, "plasmonic_quality_−ε1/ε2_at_633_nm": 0.11, "colour_CIELAB": {"L*": 75, "a*": 6, "b*": 5, "C*": 8}, "sunlight_absorbed_by_an_opaque_piece_percent": 43, "daylight_through_a_10_nm_film_percent": 31, "width_of_hyperbolic_range_eV": 0.0, "absorption_of_a_small_sphere_in_water_um2_per_um3": {"400 to 700 nm": 16, "700 to 1350 nm": 4.7}, "mean_interband_ε2_from_800_to_2500_nm": 24}, "structure": {"cell": {"a": 5.496, "c": 3.128}, "sites": [["La", "1a", 0, 0, 0], ["Rh", "3g", 0.5, 0, 0.5], ["B", "2c", "1/3", "2/3", 0]], "relaxed_in": "r²SCAN", "starting_structure": "a measured one from the Crystallography Open Database"}, "ground_state": {"method": "r²SCAN", "program": "dft", "energy_above_hull_meV_per_atom": 20, "magnetic_order": "none"}, "notes_on_the_results": {"notes": ["The free electrons' plasma energy is 5.07 eV (3.4 across c and 7.4 along c). The plasmon is given for light polarised along c, where the crystal conducts best. That polarisation's ε₁ first rises through zero at 2.44 eV, but with an ε₂ of 8.0 that is too damped to count as a plasmon. The lowest zero that is sharp, or has little loss, is the plasmon at 12.25 eV.", "Up to 8 eV, the mean ε₂ of the transitions between bands has local peaks of 26 at 1.4 eV and 16 at 2.9 eV. For light polarised along c, the ε₂ of the transitions between bands is already over 1 at 0.3 eV, the lowest energy that is looked at, so no onset is given. A clear window, in which it stays under 1 just above the plasmon, is looked for only where the plasmon lies under 5 eV.", "At 633 nm, by axis, ε is 0.81 + 19i across c and −7.5 + 13i along c. Depending on the polarisation, it reflects 52% across c and 61% along c, a contrast of 9 points.", "Between 0.5 and 5 eV, a small sphere of it in water absorbs with its most prominent peak at 2.36 eV, where its cross-section for each volume is 19 μm² per μm³ and ε is −1.5 + 8.0i for the polarisation that absorbs most. By 5 eV that cross-section has risen further, to 46. The sphere's plasmon needs ε₁ near −3.5 and a small ε₂.", "From 0.57 eV to 1.75 eV, ε₁ is negative for one polarisation and positive for another, and that is the widest of several such stretches. But to count as hyperbolic it has to be larger in size than ε₂ in both, and no such range is 0.05 eV wide. Within that stretch it comes nearest at 1.10 eV, where ε is 19 + 27i across c and −36 + 14i along c."]}, "run_times": {"this_property": ["r²SCAN single point with independent-particle optics (6 atoms, 896 k-points, 54 empty bands): 5.6 min on 4 vCPUs (AMD EPYC)."]}}